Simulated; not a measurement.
{"formula": "FeNiAl12", "space_group": "Amm2", "property": "magnetic ground state among collinear orders", "method": {"name": "r²SCAN", "program": "dft", "known_error": "On metals of V to Ni other than oxides and halides in our tests, it told rightly whether a magnet has a net moment or is an antiferromagnet in 82 of 96, made strong magnets' net moments 14% too large on average, and gave moments to 13 of 22 that have no magnetic order. Its competing phases and elements may have used any of our builds. Put on one zero, their energies agreed within 0.13 meV per atom in nine of ten, but about one magnetic run in fifty ended in another state."}, "notes": ["The moments are spins alone, and a site's is that within a sphere whose radius is about 0.4 of its atom's shortest bond.", "The polarisation is averaged over about 0.1 eV.", "Moments that are too large can reverse the polarisation's sign, as they do in iron.", "r²SCAN puts the magnetic metals Cr, Fe and Co too low in energy beside many of their compounds, so one that has been made can seem unstable, most of all where that element is among its competing phases.", "In our tests r²SCAN made most magnetic metals' net moments too large, a few by over half. A weak moment can be several times too large, and even a large one may not be real."], "caution": "Some of these results are doubtful; see the notes after them.", "structure": {"cell": {"a": 8.7, "b": 7.417, "c": 6.415}, "sites": [["Fe", "2a", 0, 0, 0], ["Ni", "2b", 0.5, 0, 0.0714], ["Al", "4c", 0.1503, 0, 0.6865], ["Al", "4c", 0.3489, 0, 0.3945], ["Al", "4d", 0, 0.1804, 0.3321], ["Al", "4e", 0.5, 0.1824, 0.7429], ["Al", "8f", 0.2479, 0.1791, 0.0375]], "relaxed_in": "r²SCAN", "starting_structure": "a guess, made by putting other elements into another crystal's structure, and relaxing or resizing it with learned potentials"}, "values": {"magnetic_order": "ferromagnetic", "kind_of_order_is_decided_in_this_method": false, "net_moment_μB_per_formula_unit": 0.15, "magnetisation_T": 0.008, "site_moments_μB": {"Fe": 0.14}, "spin_polarisation_at_fermi_level_percent": 2, "list_of_orders": [{"order": "no moments", "energy_meV_per_magnetic_atom": -0.5}, {"order": "parallel spins", "energy_meV_per_magnetic_atom": 0}]}, "ground_state": {"method": "r²SCAN", "program": "dft", "energy_above_hull_meV_per_atom": 52}, "notes_on_the_results": {"notes": ["By their coarse meshes of k-points, the list's energies can be several meV off.", "The magnetic order is undecided, since the lowest states are too close to rank with confidence. The values are for one of them. DFT often gives a metal weak moments that the real one lacks, so this one's may not be real.", "This is the lowest state found from 12 collinear starts. The list's distances and energies, per Fe, are from rougher runs with fewer k-points, on the structure relaxed from parallel spins. With the two compared states relaxed and with the full k-points, the best other state lies 0.1 meV per Fe higher."]}}